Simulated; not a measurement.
{"formula": "GdYO2Te", "space_group": "I4mm", "property": "Mössbauer parameters", "of": {"nucleus": "155Gd"}, "method": {"name": "r²SCAN", "program": "dft", "known_error": "In our tests its isomer shifts missed 17 measured ones by 0.02 mm/s on average, of a range of 0.7."}, "notes": ["The parameters are for atoms at rest. Velocities are for the γ ray of 86.5 keV. The coupling is eQVzz, for the ground level's tabulated quadrupole moment Q of +1270 mb (Stone, IAEA, INDC(NDS)-0833, 2021).", "The isomer shift is against a source in SmPd₃, from the density at the nucleus by a straight line that is fitted to the measured shifts of 17 sites. Thirteen of those sites are in closely related silicides, and none is in an oxide. In our tests on three metals, Vzz was 0.4 to 1.6 times the measured one.", "Spin–orbit coupling is left out, which can move the gradients at and beside Gd and Te. In our tests it moved some heavy elements' by next to nothing, and Bi's in Bi₂Se₃ by over half.", "The gradients are those of the magnetic state, whose order, uneven filling of the orbitals or slight distortion can give a site a gradient or an asymmetry that the structure's symmetry forbids.", "The remaining notes are on the crystal's structure and ground state.", "The gap in r²SCAN is typically 20 to 30% too narrow, by our tests.", "r²SCAN can choose the wrong magnetic order, or give one to a crystal that really has none."], "values": {"sites": {"Gd": {"isomer_shift_mm_per_s": 0.51, "quadrupole_coupling_mm_per_s": 5.98, "Vzz_1e21_V_per_m2": 13.6, "asymmetry": 0, "Vzz_axis": "along c"}}}, "structure": {"cell": {"a": 3.943, "c": 12.542}, "sites": [["Gd", "2a", 0, 0, 0], ["Y", "2a", 0, 0, 0.3245], ["O", "4b", 0, 0.5, 0.4096], ["Te", "2a", 0, 0, 0.6618]], "relaxed_in": "r²SCAN", "starting_structure": "a calculated one from the Open Quantum Materials Database"}, "ground_state": {"method": "r²SCAN", "program": "dft", "energy_above_hull_meV_per_atom": 1, "magnetic_order": "antiferromagnetic"}, "notes_on_the_results": {"notes": ["No hyperfine field is given, since in our tests at Eu and Gd its contact part was 3 to 8 times the whole measured field."]}, "run_times": {"this_property": ["r²SCAN single point with electric field gradients (10 atoms, 200 k-points, spin-polarised): 2.3 min on 4 vCPUs (Intel Xeon)."]}}